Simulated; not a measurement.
{"title": "HF breaking the Si–Si back bond of (*Si)(*SiF)₂SiF, on Si(110), with one F on each top Si atom", "sort": "cleavage of a back bond", "process": "chemical etching, by neutral molecules or atoms in a vacuum, with no ions, light or solvent", "equation": "(*Si)(*SiF)₂SiF + HF(g) → (*SiF)₂SiF₂ + *SiH", "notation": "A star marks an atom that is bound to the rest of the solid, a dot a dangling bond, and (g) one molecule or atom in the gas.", "surface": "Si(110), with one F on each top Si atom. It was made from the H-ended face, with F in place of each H.", "molecules": ["HF, hydrogen fluoride"], "series": [{"series": "A molecule breaks one of a surface atom's bonds (the proton's relay: none; the surface: Si(110), with one F on each top Si atom; the site: 1; the bond: to *Si (a back bond); the atom's end groups: F; the atom's bonds to the solid: 3)", "what_changes": "the etchant", "here": "HF"}, {"series": "A molecule breaks one of a surface atom's bonds (the etchant: HF; the proton's relay: none; the surface: Si(110), with one F on each top Si atom; the site: 1; the atom's end groups: F; the atom's bonds to the solid: 3; the kind of bond: one to the solid)", "what_changes": "the bond", "here": "to *Si (a back bond)"}, {"series": "A molecule breaks one of a surface atom's bonds (the etchant: HF; the proton's relay: none; the atom's end groups: F; the atom's bonds to the solid: 3; the kind of bond: one to the solid)", "what_changes": "the surface and its site, and where an atom has unlike bonds the one that breaks", "here": "Si(110), with one F on each top Si atom; site 1; (*Si)(*SiF)₂SiF; bond to *Si (a back bond)"}, {"series": "A molecule breaks one of a surface atom's bonds (the etchant: HF; the proton's relay: none; the surface: Si(110), with one F on each top Si atom; the site: 1; the atom's end groups at first: F; the kind of bond: one to the solid; the earlier steps' gas: F₂)", "what_changes": "the number of earlier steps on that atom, and where an atom has unlike bonds the one that breaks", "here": "0, (*Si)(*SiF)₂SiF, bond to *Si (a back bond)"}], "method": {"slab": "The slab was cut from the bulk crystal, with 5 atomic layers and an H-capped back. The lowest layer and its H are held. For this record DFT relaxed all but the 24 held atoms of the slab's 84 (Si₆₀H₁₂F₁₂), in a periodic cell of 11.53 by 10.87 Å at 90° (1.25 nm²) that is 25 Å high. The cell's sides and the held atoms' places were set beforehand, with our DFT code, another plane-wave PAW code.", "dft": "Plane-wave PAW DFT in VASP 6.6.1, with a cutoff of 500 eV, a 2×2 mesh of k-points shifted from Γ by 0.5 and 0.5 of a step, Gaussian smearing of 0.01 eV and a dipole correction. Each gas is one molecule in a box, at the same cutoff. The PAW datasets are VASP's F_GW_new, H_GW and Si, whose projectors are applied in real space on slabs. Structures were converged on r²SCAN+rVV10's own forces, to 0.03 eV/Å unless a doubt says otherwise, by our optimiser, in which a learned potential only chooses the next point. Each energy is then a single point from a fresh start, with its total moment held at a whole number. Where a closed shell on a slab had orbitals that polarise easily, or a narrow gap, a start with opposed moments was tried too, and a triplet if that won, if the gap was narrow or, in r²SCAN+rVV10, if one atom had filled and empty levels close together. A molecule with a small gap was tried at other total moments. Other methods began from r²SCAN+rVV10's moments, and on a slab kept an open shell's total. The lowest state is given, and that search can miss a lower one. The values in HSE06-D3(BJ), rev-vdW-DF2 and RPBE are such single points on r²SCAN+rVV10's structures, and not those methods' own minima or saddles. RPBE has no dispersion term, so can put a state that dispersion binds, as it does a large adsorbed molecule, far too high. Short launches in RPBE start each run, seed its spins, and print the charges of r²SCAN+rVV10's orbitals, which they then hold still. Their energies and forces, of which VASP can warn, aren't used. HSE06's exact exchange is on VASP's coarser grid (PRECFOCK = Fast), which by an estimate puts about 1% of such cases off by 0.02 to 0.05 eV, or over 10% of a small value.", "search": "Paths were searched with the potential PET-MAD (PET-MAD-S 1.6, learned from r²SCAN without spin), with D3(BJ) added. From 1 choice of reacting atoms it relaxed 107 poses with the bonds half made, tried to climb from 13 of them to saddles, and drove the bonds from 10 other starts, and found 17 paths, repeats included. 4 of the lowest paths were then tried in DFT. The record gives one that runs downhill from the gas if there is one, and otherwise the lowest, preferring those without side reactions. Each saddle has a negative curvature in DFT, and was followed down on both sides. A lower path, or another reaction altogether, may exist. Any barrier between the gas and the path's start wasn't searched for in DFT. Beside those counts, a second search from 33 new starts, with another learned potential, offered DFT one further path. The path that is given came from it. The lowest product was also sought by a second search, from new starts.", "clusters": "A value “on a cluster” is the slab's in HSE06-D3(BJ), plus the named method's less HSE06-D3(BJ)'s on H16F2Si7, which is cut from each structure around the reacting atoms, with H on its 15 cut bonds. A gas is its own cluster. Those runs are PySCF's, all-electron and scalar-relativistic (X2C), with density fitting and no counterpoise correction. The functionals are in x2c-TZVPPall with added diffuse functions, and the VV10 and rVV10 terms are evaluated on densities that were converged without them. CCSD(T) is on restricted Hartree–Fock orbitals in x2c-TZVPPall, with a frozen core, and without the empty natural orbitals that MP2 and HSE06 hardly fill. MP2 adds those orbitals and the step to x2c-QZVPPall with diffuse functions, without extrapolating. Whatever the cluster leaves out, such as most of a molecule's binding by dispersion, stays the hybrid's. As a test of the cut, the change from r²SCAN+rVV10 to HSE06-D3(BJ) in the barrier differs by 0.08 eV between cluster and slab, or 5% of that value. In six steps of deposition, ωB97M-V's values on a cluster lay a mean 0.07 eV (6%) from its values on the whole slab in our DFT code, mostly binding more, and 0.19 eV (25%) for one adsorption.", "zero_point_terms": "They are harmonic, from the vibrations of 10 atoms at and around the reacting bonds, with all the others held. DFT's are from central differences of 0.03 Å, which soften the turning of an X–H, so that a free H₂'s or HF's reads up to about 200i cm⁻¹. "}, "known_errors": ["Where 17 saddles from the same search were set against experiments, mostly for small molecules on silicon and metals, r²SCAN+rVV10's energy from the gas was off by 0.38 eV on average (70% of their mean size), and too low in 16. Against seven measured activation energies of eliminations from silanes, halodisilanes and germanes in the gas, r²SCAN+rVV10 with zero-point terms was off by 0.18 eV on average (8%), and missed our mark on the changes between like reactions (0.28 eV off, or about 100% of their mean size). On those molecules ωB97M-V (7%) and CCSD(T) (5%) met our marks. The highest step of one atom's removal didn't predict the measured activation energies of eight whole etches of Si and SiO₂, and missed our mark. Three of those, all by halogens or their atoms, had a stage for which no path to a stable product was found, and the other five were off by 0.8 eV on average (about 80%). These checks, and any counts of repeated searches, are from calculations in our DFT code, another code. The quickest 26 of 28 steps that were searched afresh in both codes had the same sort of outcome, though in one a search found only a part of the path. Their r²SCAN+rVV10 barriers and other energies differed by a mean 0.018 eV (under 2%), and by at most 0.05 eV but for two reaction energies (0.13 and 0.28 eV), whose searches probably found different products. The other 2 weren't compared.", "In a random 44 steps with a whole barrier, a harder search from another seed moved that by a mean 0.04 eV (3%), and lowered no highest saddle by over 0.05 eV, but in two it found only a barrier 0.3 or 0.5 eV (5 or 48%) higher. Of eight with a partial or stray path, it lowered one by 1.05 eV (75% of those barriers' mean). Of 11 with no barrier, it gave a saddle in one. ", "Energies are electronic ones, extrapolated to no smearing, with no zero-point, thermal or entropy terms and no spin–orbit coupling. They hold for this slab and coverage, and the slab's size wasn't varied for this case."], "reacting_bonds": {"mechanism_searched": "The reacting Si atom gains F, and the Si atom from which it parts gains H.", "site_and_mechanism": "directly", "bonds_to_form": ["Si49–F85", "Si46–H86"], "bonds_to_break": ["F85–H86", "Si49–Si46"]}, "outcome": "One saddle was found on the path.", "values": [{"quantity": "barrier", "definition": "The energy of the saddle less that of the path's start.", "eV": {"r²SCAN+rVV10": 1.64, "CCSD(T) on a cluster": 1.82, "HSE06-D3(BJ)": 1.68, "rev-vdW-DF2": 1.57, "RPBE": 1.77, "ωB97M-V on a cluster": 1.67}, "agreement": "The slab's 3 methods with dispersion span 0.11 eV, or 7% of r²SCAN+rVV10's value.", "zero_point_term_to_add_eV": {"r²SCAN+rVV10": -0.04}}, {"quantity": "saddle's energy from the gas", "definition": "The energy of the saddle less that of the reactants apart. It's negative where the saddle lies below the gas's level.", "eV": {"r²SCAN+rVV10": 1.35, "CCSD(T) on a cluster": 1.66, "HSE06-D3(BJ)": 1.51, "rev-vdW-DF2": 1.36, "RPBE": 1.84, "ωB97M-V on a cluster": 1.5}, "agreement": "The slab's 3 methods with dispersion agree on the sign, and span 0.16 eV, or 12% of r²SCAN+rVV10's value. RPBE, without dispersion, has the same sign as r²SCAN+rVV10.", "zero_point_term_to_add_eV": {"r²SCAN+rVV10": 0.01}}, {"quantity": "reverse barrier", "definition": "The energy of the saddle less that of the path's end.", "eV": {"r²SCAN+rVV10": 2.23, "CCSD(T) on a cluster": 2.39, "HSE06-D3(BJ)": 2.08, "rev-vdW-DF2": 2.1, "RPBE": 2.24, "ωB97M-V on a cluster": 2.31}, "agreement": "The slab's 3 methods with dispersion span 0.15 eV, or 7% of r²SCAN+rVV10's value.", "zero_point_term_to_add_eV": {"r²SCAN+rVV10": -0.01}}, {"quantity": "largest rise", "definition": "Each method's own largest rise from one state to a later one, between the reactants and the products, among the states that it calculated. In r²SCAN+rVV10 it's from the path's start to the saddle.", "eV": {"r²SCAN+rVV10": 1.64, "CCSD(T) on a cluster": 1.82, "HSE06-D3(BJ)": 1.68, "rev-vdW-DF2": 1.57, "RPBE": 1.84, "ωB97M-V on a cluster": 1.67}, "agreement": "The slab's 3 methods with dispersion span 0.11 eV, or 7% of r²SCAN+rVV10's value.", "zero_point_term_to_add_eV": {"r²SCAN+rVV10": -0.04}}, {"quantity": "adsorption energy", "definition": "The energy of the path's start less that of the reactants apart. It's negative where the gas binds, before it reacts. Only places near the reacting sites were searched.", "eV": {"r²SCAN+rVV10": -0.29, "CCSD(T) on a cluster": -0.16, "HSE06-D3(BJ)": -0.17, "rev-vdW-DF2": -0.2, "RPBE": 0.07, "ωB97M-V on a cluster": -0.17}, "agreement": "The slab's 3 methods with dispersion agree on the sign, and span 0.12 eV, or 41% of r²SCAN+rVV10's value. RPBE, without dispersion, has the opposite sign to r²SCAN+rVV10.", "zero_point_term_to_add_eV": {"r²SCAN+rVV10": 0.05}}, {"quantity": "reaction energy", "definition": "The energy of the path's end less that of the reactants apart. It's negative where the step releases energy. The product is the minimum in which this path ends, and may not be the lowest.", "eV": {"r²SCAN+rVV10": -0.88, "CCSD(T) on a cluster": -0.73, "HSE06-D3(BJ)": -0.57, "rev-vdW-DF2": -0.73, "RPBE": -0.4, "ωB97M-V on a cluster": -0.8}, "agreement": "The slab's 3 methods with dispersion agree on the sign, and span 0.31 eV, or 35% of r²SCAN+rVV10's value. RPBE, without dispersion, has the same sign as r²SCAN+rVV10.", "zero_point_term_to_add_eV": {"r²SCAN+rVV10": 0.02}}], "rate_constants": {"about": "log₁₀ of rates in s⁻¹ over one saddle at one site, by harmonic transition-state theory. Each takes its method's energies, and r²SCAN+rVV10's quantum vibrations of the atoms that the zero-point terms cover, with those under 50 cm⁻¹ raised to that. The spread is that of the methods with dispersion. It isn't the whole error, since tunnelling, other paths, anharmonic motion and the other atoms' entropy are left out. None is given where a barrier is too low for the theory, or from a molecule that the method binds by under 3kT. They haven't been checked against measurements, and aren't rates of growth or etching.", "tables": [{"of": "From the gas over the saddle. It's for a free site and an ideal gas at 1 Torr, and holds while adsorbed molecules mostly desorb again. None is given where they would mostly fill the site.", "rates": [{"celsius": 25, "log10_per_second": {"r²SCAN+rVV10": -19.8, "CCSD(T) on a cluster": -25.0, "HSE06-D3(BJ)": -22.4, "rev-vdW-DF2": -19.9, "RPBE": -28.0, "ωB97M-V on a cluster": -22.3}, "spread_in_decades": 5.2}, {"celsius": 250, "log10_per_second": {"r²SCAN+rVV10": -9.9, "CCSD(T) on a cluster": -12.9, "HSE06-D3(BJ)": -11.4, "rev-vdW-DF2": -10.0, "RPBE": -14.6, "ωB97M-V on a cluster": -11.4}, "spread_in_decades": 3.0}, {"celsius": 600, "log10_per_second": {"r²SCAN+rVV10": -4.6, "CCSD(T) on a cluster": -6.4, "HSE06-D3(BJ)": -5.5, "rev-vdW-DF2": -4.6, "RPBE": -7.4, "ωB97M-V on a cluster": -5.5}, "spread_in_decades": 1.8}]}, {"of": "From the path's start over the saddle. The molecule can desorb instead, so this doesn't rank gases by how readily they react.", "rates": [{"celsius": 25, "log10_per_second": {"r²SCAN+rVV10": -15.0, "CCSD(T) on a cluster": -18.2, "HSE06-D3(BJ)": -15.8, "rev-vdW-DF2": -13.9, "RPBE": null, "ωB97M-V on a cluster": -15.6}, "spread_in_decades": 4.3}, {"celsius": 250, "log10_per_second": {"r²SCAN+rVV10": -3.5, "CCSD(T) on a cluster": null, "HSE06-D3(BJ)": null, "rev-vdW-DF2": -2.8, "RPBE": null, "ωB97M-V on a cluster": null}}, {"celsius": 600, "log10_per_second": {"r²SCAN+rVV10": 2.6, "CCSD(T) on a cluster": null, "HSE06-D3(BJ)": null, "rev-vdW-DF2": null, "RPBE": null, "ωB97M-V on a cluster": null}}]}, {"of": "Backwards from the path's end over the saddle.", "rates": [{"celsius": 25, "log10_per_second": {"r²SCAN+rVV10": -24.8, "CCSD(T) on a cluster": -27.6, "HSE06-D3(BJ)": -22.3, "rev-vdW-DF2": -22.6, "RPBE": -25.1, "ωB97M-V on a cluster": -26.1}, "spread_in_decades": 5.3}, {"celsius": 250, "log10_per_second": {"r²SCAN+rVV10": -8.4, "CCSD(T) on a cluster": -10.0, "HSE06-D3(BJ)": -7.0, "rev-vdW-DF2": -7.2, "RPBE": -8.6, "ωB97M-V on a cluster": -9.2}, "spread_in_decades": 3.0}, {"celsius": 600, "log10_per_second": {"r²SCAN+rVV10": 0.3, "CCSD(T) on a cluster": -0.7, "HSE06-D3(BJ)": 1.1, "rev-vdW-DF2": 1.0, "RPBE": 0.2, "ωB97M-V on a cluster": -0.2}, "spread_in_decades": 1.8}]}]}, "notes": ["A separate search over sites and conformers found no product of this equation alone that lies more than 0.05 eV below this path's."], "states": {"about": "All of these are r²SCAN+rVV10's, unless a key names another method. An atom's number is its place in the cell, and a bonded neighbour is any atom within about 1.3 times the sum of the covalent radii, which at a saddle can be a mere contact. Energies count from the surface before the step, with any arriving gas far away. An imaginary wavenumber is from DFT's curvature along a direction that the optimiser's model gave, so its size is roughly a lower limit. Stiff vibrations are the harmonic ones above 1300 cm⁻¹, of the atoms around the reacting bonds alone. A slab's gap and edges are those of the whole thin slab at its k-points, surface states and underside included, so they aren't the material's own. Those points omit Γ, so they can overstate even the slab's gap, and serve only to compare states. Where a molecule has no bound empty level, its LUMO is a state of its box. The dipole is the whole cell's, and is positive where its positive end is on top. Bader's charges are left out where their basins were doubtful, and on a slab with covalent bonds between like atoms, where their signs can mislead. Hirshfeld's are on another scale, and are usually several times smaller. ", "in_order": [{"state": "the surface before the step", "is": "a minimum", "lengths_Å": {"Si49–Si46": 2.36}, "bonded_neighbours_Å": {"Si46": "Si28 2.35, Si49 2.36, Si37 2.36, Si39 2.36", "Si49": "F73 1.60, Si56 2.35, Si58 2.35, Si46 2.36"}, "hirshfeld_charges_e": {"Si46": -0.01, "Si49": 0.18}, "gap_eV": {"r²SCAN+rVV10": 2.0, "HSE06-D3(BJ)": 2.43}, "band_edges_from_the_vacuum_eV": {"r²SCAN+rVV10": {"highest_filled": -7.01, "lowest_empty": -5.02}, "HSE06-D3(BJ)": {"highest_filled": -7.38, "lowest_empty": -4.95}}, "dipole_e_Å": -1.21}, {"state": "the arriving gas", "is": "a molecule of HF", "lengths_Å": {"F85–H86": 0.92}, "stiff_vibrations_per_cm": [4055], "bonded_neighbours_Å": {"F85": "H86 0.92", "H86": "F85 0.92"}, "hirshfeld_charges_e": {"F85": -0.22, "H86": 0.22}, "homo_lumo_gap_eV": {"r²SCAN+rVV10": 9.72, "HSE06-D3(BJ)": 10.73}}, {"state": "the path's start", "is": "a minimum", "energy_eV": -0.29, "lengths_Å": {"Si49–F85": 4.96, "Si46–H86": 4.97, "F85–H86": 0.93, "Si49–Si46": 2.36}, "stiff_vibrations_per_cm": [3932], "bonded_neighbours_Å": {"Si46": "Si28 2.35, Si37 2.36, Si49 2.36, Si39 2.36", "Si49": "F73 1.61, Si56 2.35, Si58 2.35, Si46 2.36", "F85": "H86 0.93", "H86": "F85 0.93"}, "hirshfeld_charges_e": {"Si46": -0.01, "Si49": 0.18, "F85": -0.17, "H86": 0.19}, "gap_eV": {"r²SCAN+rVV10": 2.0, "HSE06-D3(BJ)": 2.43}, "dipole_e_Å": -1.16}, {"state": "the saddle", "is": "a saddle", "energy_eV": 1.35, "lengths_Å": {"Si49–F85": 1.87, "Si46–H86": 2.32, "F85–H86": 0.98, "Si49–Si46": 3.1}, "angles_deg": {"H86–F85–Si49": 101, "Si46–Si49–F85": 73, "F85–H86–Si46": 139, "Si49–Si46–H86": 47}, "imaginary_wavenumber_per_cm": 292, "stiff_vibrations_per_cm": [2989], "bonded_neighbours_Å": {"Si46": "Si28 2.38, Si37 2.38, Si39 2.38", "Si49": "F73 1.60, F85 1.87, Si56 2.33, Si58 2.33", "F85": "H86 0.98, Si49 1.87", "H86": "F85 0.98"}, "hirshfeld_charges_e": {"Si46": -0.07, "Si49": 0.27, "F85": -0.01, "H86": 0.15}, "gap_eV": {"r²SCAN+rVV10": 2.02, "HSE06-D3(BJ)": 2.45}, "dipole_e_Å": -1.09}, {"state": "the path's end", "is": "a minimum", "energy_eV": -0.88, "lengths_Å": {"Si49–F85": 1.59, "Si46–H86": 1.5, "F85–H86": 2.38, "Si49–Si46": 3.86}, "stiff_vibrations_per_cm": [2116], "bonded_neighbours_Å": {"Si46": "H86 1.50, Si28 2.33, Si37 2.35, Si39 2.35", "Si49": "F73 1.59, F85 1.59, Si56 2.37, Si58 2.37", "F85": "Si49 1.59", "H86": "Si46 1.50"}, "hirshfeld_charges_e": {"Si46": 0.06, "Si49": 0.35, "F85": -0.17, "H86": -0.08}, "gap_eV": {"r²SCAN+rVV10": 2.02, "HSE06-D3(BJ)": 2.47}, "dipole_e_Å": -1.26}]}, "structures": {"about": "Positions in Å of the reacting groups and the atoms that hold them, with the vacuum along +z. The minima and saddles are r²SCAN+rVV10's. The slab is periodic in its plane, so two bonded atoms may be printed a cell apart.", "the path's start": "Si28 5.77 4.08 11.04; Si37 3.85 1.35 12.95; Si39 7.69 1.34 12.95; Si46 5.77 2.72 12.96; Si49 5.76 4.08 14.88; Si56 3.84 5.43 14.88; Si58 7.69 5.42 14.89; F73 5.75 3.11 16.18; F85 5.69 -0.11 17.55; H86 5.28 0.73 17.49", "the saddle": "Si28 5.77 4.06 11.12; Si37 3.91 1.38 12.95; Si39 7.63 1.38 12.95; Si46 5.77 2.85 13.17; Si49 5.77 4.76 15.62; Si56 3.70 5.57 14.91; Si58 7.83 5.57 14.91; F73 5.77 5.23 17.15; F85 5.76 3.01 16.29; H86 5.75 2.50 15.46", "the path's end": "Si28 5.77 4.07 11.00; Si37 3.84 1.34 12.97; Si39 7.69 1.34 12.97; Si46 5.77 2.68 12.87; Si49 5.76 4.87 16.05; Si56 3.74 5.60 15.03; Si58 7.79 5.59 15.03; F73 5.77 5.59 17.46; F85 5.76 3.31 16.36; H86 5.76 3.66 14.00"}, "run_times": ["search for the step's paths with the learned potential PET-MAD and D3(BJ) (86 atoms): 1,241 s on 16 vCPUs (AMD EPYC).", "starts for a second search with the learned potential PET-MAD and D3(BJ) (86 atoms): 242 s on 8 vCPUs (AMD EPYC).", "searches for saddles and their ends with a learned potential, and not DFT (86 atoms): 125 s on one shared H100.", "single points on a second search's paths with the learned potential PET-MAD and D3(BJ) (86 atoms): 30 s on 4 vCPUs (AMD EPYC).", "search for the lowest product with the learned potential PET-MAD and D3(BJ) (86 atoms): 262 s on 16 vCPUs (AMD EPYC).", "first guesses at the step's saddles with the learned potential PET-MAD and D3(BJ) (86 atoms): 267 s on 16 vCPUs (AMD EPYC).", "relaxations with a learned potential, and not DFT (86 atoms): 35 s on one shared H100.", "checks of the proposed structures with the learned potential PET-MAD and D3(BJ) (86 atoms): 31 s on 8 vCPUs (AMD EPYC).", "single points of a molecule or a capped cluster in HSE06-D3(BJ), ωB97M-V, r²SCAN+rVV10, in a triple-zeta basis, in PySCF, 5 runs (2 to 25 atoms): 10 to 230 s each on 8 vCPUs (AMD EPYC, Intel Xeon).", "CCSD(T) of a molecule or a capped cluster in a triple-zeta basis, with MP2 in a quadruple-zeta one, in PySCF, 4 runs (23 to 25 atoms): 521 to 1,186 s each on 16 vCPUs (AMD EPYC, Intel Xeon).", "CCSD(T) of a molecule or a capped cluster in a triple-zeta basis, with MP2 in a quadruple-zeta one, in PySCF (2 atoms): 10 s on 8 vCPUs (AMD EPYC)."]}